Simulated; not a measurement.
{"formula": "C7H6Cl2N4", "space_group": "P2_1/c", "property": "point defect", "of": {"defect": "H vacancy", "site": ["H", "4e", 0.2301, 0.1488, 0.2001]}, "method": {"name": "HSE06 supercell at one k-point, with the atoms held where r²SCAN+rVV10 left them after a search in PBEsol, and corrected for its size", "program": "VASP 6.6.1, with our DFT code for the band gap and the permittivities, and pydefect 0.10.1 for the correction"}, "notes": ["The remaining notes are on the crystal's structure and ground state.", "In a crystal of molecules, the gap in r²SCAN+rVV10 was typically 35 to 45% narrower than by G₀W₀ in our tests."], "caution": "Some of these results are doubtful; see the notes after them.", "values": {"host_band_gap_eV": 3.65, "stable_charges": [1, 0, -1], "transition_levels": [{"charges": "+1/0", "above_valence_band_eV": 0.45, "below_conduction_band_eV": 3.2}, {"charges": "0/-1", "above_valence_band_eV": 3.47, "below_conduction_band_eV": 0.18}]}, "structure": {"cell": {"a": 4.127, "b": 10.005, "c": 21.21, "beta": 98.42}, "sites": [["C", "4e", 0.0611, 0.0022, 0.418], ["C", "4e", 0.0725, 0.0125, 0.9248], ["C", "4e", 0.1717, 0.0027, 0.1258], ["C", "4e", 0.1542, 0.1389, 0.4378], ["C", "4e", 0.1704, 0.1426, 0.9438], ["C", "4e", 0.2816, 0.1366, 0.1513], ["C", "4e", 0.3112, 0.6176, 0.6553], ["H", "4e", 0.1573, 0.2154, 0.1216], ["H", "4e", 0.1809, 0.5678, 0.9532], ["H", "4e", 0.2032, 0.0113, 0.5908], ["H", "4e", 0.1988, 0.5719, 0.4496], ["H", "4e", 0.2301, 0.1488, 0.2001], ["H", "4e", 0.5456, 0.1496, 0.1531], ["N", "4e", 0.0108, 0.2481, 0.9107], ["N", "4e", 0.2315, 0.74, 0.6387], ["N", "4e", 0.3879, 0.1742, 0.4842], ["N", "4e", 0.4001, 0.19, 0.9887], ["Cl", "4e", 0.2059, 0.5389, 0.8433], ["Cl", "4e", 0.3892, 0.1036, 0.7794]], "relaxed_in": "r²SCAN+rVV10", "starting_structure": "a measured one from the Crystallography Open Database"}, "ground_state": {"method": "r²SCAN+rVV10", "program": "our DFT code", "energy_above_hull_meV_per_atom": 360, "magnetic_order": "none"}, "notes_on_the_results": {"notes": ["Charges from +3 to −1 were calculated, in a supercell of 228 atoms whose images lie 10.0 Å apart. There, at one mean-value k-point, away from Γ, VASP relaxed ten defect structures with PBEsol, and then, with r²SCAN+rVV10, the best at each charge that the defect held. A relaxation stops, often at its first step in the second functional, once it is predicted to gain under 4 meV more in the first or 8 meV in the second, and that gain is counted. One that runs out of steps may have up to 50 meV left. The size correction (after Kumagai and Oba) uses a static permittivity of 2.7 to 3.8 by axis. Of three sites it is on the one that is lowest at a charge of +1, by 0.07 and 1.17 eV in PBEsol. Its other charges were started only there, and on another site its levels may differ. Of the six sites that H has, only three were calculated.", "VASP then ran HSE06 on three of the defect's structures and on the perfect cell, with the atoms held. Those are the states that were stable in r²SCAN or might become so, and the hybrid hasn't tested any other charge. The valence-band top is the perfect cell's highest level, moved by r²SCAN's step from its k-point to the true top, and the gap of 3.6 eV is HSE06's by our DFT code.", "As the Fermi level rises through the gap, the defect's charge goes from +1 to 0, then −1. (+1/0) lies 0.45 eV above the valence-band top and 3.20 eV below the conduction-band bottom. (0/−1) lies 3.47 eV above the valence-band top and 0.18 eV below the conduction-band bottom.", "Counting from the valence-band top, the study from r²SCAN+rVV10's energies, in the same gap, has (0/−1) at 3.28 eV. Not all of that study's levels are settled.", "At a charge of +1, its nearest C (at first 1.09 Å away) moves about 0.7 Å outwards. At a charge of 0, with one unpaired electron and 54% of the atoms' spin on two C, its nearest C (at first 1.09 Å away) moves about 0.2 Å outwards. At a charge of −1, its nearest C (at first 1.09 Å away) moves about 0.3 Å outwards.", "HSE06 often makes so wide a gap too narrow, by a few tenths of an eV or, in the widest, by over 2 eV, so levels may lie further from one edge or both than is given, and one just inside the true gap may be missed.", "The remaining notes are on the crystal's structure and ground state.", "Its volume ends 6% smaller than in the measured structure from which it began. The calculation leaves out thermal and zero-point expansion."], "on_the_method": {"known_error": "This sort of defect wasn't checked systematically, but donors' levels deeper than 0.1 eV were 0.3 eV from measured ones on average, and anion vacancies' 0.5 eV."}}, "run_times": {"this_property": ["Our DFT code, r²SCAN single point, 2 runs (76 atoms): 12 s (12 k-points) and 17 s (48 k-points) on 16 vCPUs (Intel Xeon).", "Our DFT code, r²SCAN single point with band energies, 4 runs (76 atoms): from 11 s (12 k-points, bands at 8 k-points) to 31 s (12 k-points, bands at 42 k-points) on 16 vCPUs (Intel Xeon), summing to 70 s.", "Our DFT code, HSE06 single point with band energies (76 atoms, 10 k-points, bands at 2 k-points): 4.5 min on 32 vCPUs (Intel Xeon).", "Our DFT code, r²SCAN DFPT Γ-point phonons, permittivity and Born charges with their ground state (76 atoms, 20 k-points, further k-points of its own for the field's response): 4.7 min on 16 vCPUs (Intel Xeon).", "pydefect, finite-size charge corrections, 12 runs: 3 to 5 s each on 4 vCPUs, summing to 48 s.", "Its runs, timed or not, include those on the perfect crystal, and the semilocal search for the defect's structures."]}}